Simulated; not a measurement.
{"series": "dissociative adsorption, as the face changes (reaction: NH₃(g) → NH₂* + H*; crystal: 4H-SiC; cover of the other sites: H; site: an atom of a step's edge and a top atom bonded to it)", "what_changes": "the face", "about": "These values are gathered from the members' own records, and the series may have further members that aren't given here. A pair of members is compared in the methods that have both. The methods disagree on it if two put it in opposite orders, each by more than any stated margin, and it's otherwise too close to tell if one is within that margin. Signs are counted likewise. A percentage is null where the mean size is within the margin. Agreement between methods doesn't show that they're right.", "quantities": [{"quantity": "the barrier from the lowest earlier minimum on the surface to the saddle, in eV", "methods_and_checks": ["Plane-wave PAW DFT on slabs in the DFT code, with no zero-point terms. A learned potential proposed the structures, r²SCAN+rVV10 converged them, and any other method is a single point on those. This sort of step missed our check against measurements. Against 3 measured activation energies of hydrides' and HCl's sticking on Si(001) and Ge(001), with zero-point terms added and the lowest of our mechanisms for each, r²SCAN+rVV10 was off by 0.33 eV on average (98% of their mean size), and too low in each. On the same structures the error was 0.26 eV (77%) in HSE06-D3(BJ), 0.21 eV (62%) in rev-vdW-DF2, 0.19 eV (57%) in RPBE. An apparent activation energy of sticking is only a rough measure of the saddle's energy from the gas. RPBE has no dispersion term, so can put a state that dispersion binds, as it does a large adsorbed molecule, far too high. The methods' agreement is therefore also counted without it."], "members": [{"member": "(000-1) with bilayer steps, at an atom of a step's edge and a top atom bonded to it (bare Si and bare C)", "r²SCAN+rVV10": 0.55, "HSE06-D3(BJ)": 0.57, "rev-vdW-DF2": 0.51, "RPBE": 0.49, "ωB97M-V": 0.66}, {"member": "(0001) with bilayer steps, at an atom of a step's edge and a top atom bonded to it (bare C and bare Si)", "r²SCAN+rVV10": 0.72, "HSE06-D3(BJ)": 0.74, "rev-vdW-DF2": 0.68, "RPBE": 0.69, "ωB97M-V": 0.84}], "agreement": {"margin": 0.03, "all methods but RPBE": {"on_each_member's_sign": {"agree": 2, "disagree": 0}, "on_each_pair's_order": {"agree": 1, "disagree": 0}}, "all methods": {"on_each_member's_sign": {"agree": 2, "disagree": 0}, "on_each_pair's_order": {"agree": 1, "disagree": 0}}, "HSE06-D3(BJ) against r²SCAN+rVV10": {"on_each_member's_sign": {"agree": 2, "disagree": 0}, "on_each_pair's_order": {"agree": 1, "disagree": 0}, "mean_difference": 0.02, "mean_absolute_difference_as_percent_of_the_mean_size": 3.1, "mean_absolute_difference_in_changes_between_members_as_percent_of_their_mean_size": 0.0}, "rev-vdW-DF2 against r²SCAN+rVV10": {"on_each_member's_sign": {"agree": 2, "disagree": 0}, "on_each_pair's_order": {"agree": 1, "disagree": 0}, "mean_difference": -0.04, "mean_absolute_difference_as_percent_of_the_mean_size": 6.3, "mean_absolute_difference_in_changes_between_members_as_percent_of_their_mean_size": 0.0}, "ωB97M-V against r²SCAN+rVV10": {"on_each_member's_sign": {"agree": 2, "disagree": 0}, "on_each_pair's_order": {"agree": 1, "disagree": 0}, "mean_difference": 0.115, "mean_absolute_difference_as_percent_of_the_mean_size": 18.1, "mean_absolute_difference_in_changes_between_members_as_percent_of_their_mean_size": 5.9}, "RPBE against r²SCAN+rVV10": {"on_each_member's_sign": {"agree": 2, "disagree": 0}, "on_each_pair's_order": {"agree": 1, "disagree": 0}, "mean_difference": -0.045, "mean_absolute_difference_as_percent_of_the_mean_size": 7.1, "mean_absolute_difference_in_changes_between_members_as_percent_of_their_mean_size": 17.6}}}, {"quantity": "the largest rise on the whole way from the reactants to the products, any desorption included, in eV", "methods_and_checks": ["Plane-wave PAW DFT on slabs in the DFT code, with no zero-point terms. A learned potential proposed the structures, r²SCAN+rVV10 converged them, and any other method is a single point on those. This sort of step missed our check against measurements. Against 3 measured activation energies of hydrides' and HCl's sticking on Si(001) and Ge(001), with zero-point terms added and the lowest of our mechanisms for each, r²SCAN+rVV10 was off by 0.33 eV on average (98% of their mean size), and too low in each. On the same structures the error was 0.26 eV (77%) in HSE06-D3(BJ), 0.21 eV (62%) in rev-vdW-DF2, 0.19 eV (57%) in RPBE. An apparent activation energy of sticking is only a rough measure of the saddle's energy from the gas. RPBE has no dispersion term, so can put a state that dispersion binds, as it does a large adsorbed molecule, far too high. The methods' agreement is therefore also counted without it."], "members": [{"member": "(000-1) with bilayer steps, at an atom of a step's edge and a top atom bonded to it (bare Si and bare C)", "r²SCAN+rVV10": 0.55, "HSE06-D3(BJ)": 0.57, "rev-vdW-DF2": 0.51, "RPBE": 0.49, "ωB97M-V": 0.66}, {"member": "(0001) with bilayer steps, at an atom of a step's edge and a top atom bonded to it (bare C and bare Si)", "r²SCAN+rVV10": 0.72, "HSE06-D3(BJ)": 0.74, "rev-vdW-DF2": 0.68, "RPBE": 0.69, "ωB97M-V": 0.84}], "agreement": {"margin": 0.03, "all methods but RPBE": {"on_each_member's_sign": {"agree": 2, "disagree": 0}, "on_each_pair's_order": {"agree": 1, "disagree": 0}}, "all methods": {"on_each_member's_sign": {"agree": 2, "disagree": 0}, "on_each_pair's_order": {"agree": 1, "disagree": 0}}, "HSE06-D3(BJ) against r²SCAN+rVV10": {"on_each_member's_sign": {"agree": 2, "disagree": 0}, "on_each_pair's_order": {"agree": 1, "disagree": 0}, "mean_difference": 0.02, "mean_absolute_difference_as_percent_of_the_mean_size": 3.1, "mean_absolute_difference_in_changes_between_members_as_percent_of_their_mean_size": 0.0}, "rev-vdW-DF2 against r²SCAN+rVV10": {"on_each_member's_sign": {"agree": 2, "disagree": 0}, "on_each_pair's_order": {"agree": 1, "disagree": 0}, "mean_difference": -0.04, "mean_absolute_difference_as_percent_of_the_mean_size": 6.3, "mean_absolute_difference_in_changes_between_members_as_percent_of_their_mean_size": 0.0}, "ωB97M-V against r²SCAN+rVV10": {"on_each_member's_sign": {"agree": 2, "disagree": 0}, "on_each_pair's_order": {"agree": 1, "disagree": 0}, "mean_difference": 0.115, "mean_absolute_difference_as_percent_of_the_mean_size": 18.1, "mean_absolute_difference_in_changes_between_members_as_percent_of_their_mean_size": 5.9}, "RPBE against r²SCAN+rVV10": {"on_each_member's_sign": {"agree": 2, "disagree": 0}, "on_each_pair's_order": {"agree": 1, "disagree": 0}, "mean_difference": -0.045, "mean_absolute_difference_as_percent_of_the_mean_size": 7.1, "mean_absolute_difference_in_changes_between_members_as_percent_of_their_mean_size": 17.6}}}, {"quantity": "the saddle's energy from the gas, in eV", "methods_and_checks": ["Plane-wave PAW DFT on slabs in the DFT code, with no zero-point terms. A learned potential proposed the structures, r²SCAN+rVV10 converged them, and any other method is a single point on those. This sort of step missed our check against measurements. Against 3 measured activation energies of hydrides' and HCl's sticking on Si(001) and Ge(001), with zero-point terms added and the lowest of our mechanisms for each, r²SCAN+rVV10 was off by 0.33 eV on average (98% of their mean size), and too low in each. On the same structures the error was 0.26 eV (77%) in HSE06-D3(BJ), 0.21 eV (62%) in rev-vdW-DF2, 0.19 eV (57%) in RPBE. An apparent activation energy of sticking is only a rough measure of the saddle's energy from the gas. RPBE has no dispersion term, so can put a state that dispersion binds, as it does a large adsorbed molecule, far too high. The methods' agreement is therefore also counted without it."], "members": [{"member": "(000-1) with bilayer steps, at an atom of a step's edge and a top atom bonded to it (bare Si and bare C)", "r²SCAN+rVV10": -0.9, "HSE06-D3(BJ)": -0.93, "rev-vdW-DF2": -0.78, "RPBE": -0.23, "ωB97M-V": -0.83}, {"member": "(0001) with bilayer steps, at an atom of a step's edge and a top atom bonded to it (bare C and bare Si)", "r²SCAN+rVV10": -1.15, "HSE06-D3(BJ)": -1.16, "rev-vdW-DF2": -1.01, "RPBE": -0.51, "ωB97M-V": -1.06}], "agreement": {"margin": 0.03, "all methods but RPBE": {"on_each_member's_sign": {"agree": 2, "disagree": 0}, "on_each_pair's_order": {"agree": 1, "disagree": 0}}, "all methods": {"on_each_member's_sign": {"agree": 2, "disagree": 0}, "on_each_pair's_order": {"agree": 1, "disagree": 0}}, "HSE06-D3(BJ) against r²SCAN+rVV10": {"on_each_member's_sign": {"agree": 2, "disagree": 0}, "on_each_pair's_order": {"agree": 1, "disagree": 0}, "mean_difference": -0.02, "mean_absolute_difference_as_percent_of_the_mean_size": 2.0, "mean_absolute_difference_in_changes_between_members_as_percent_of_their_mean_size": 8.0}, "rev-vdW-DF2 against r²SCAN+rVV10": {"on_each_member's_sign": {"agree": 2, "disagree": 0}, "on_each_pair's_order": {"agree": 1, "disagree": 0}, "mean_difference": 0.13, "mean_absolute_difference_as_percent_of_the_mean_size": 12.7, "mean_absolute_difference_in_changes_between_members_as_percent_of_their_mean_size": 8.0}, "ωB97M-V against r²SCAN+rVV10": {"on_each_member's_sign": {"agree": 2, "disagree": 0}, "on_each_pair's_order": {"agree": 1, "disagree": 0}, "mean_difference": 0.08, "mean_absolute_difference_as_percent_of_the_mean_size": 7.8, "mean_absolute_difference_in_changes_between_members_as_percent_of_their_mean_size": 8.0}, "RPBE against r²SCAN+rVV10": {"on_each_member's_sign": {"agree": 2, "disagree": 0}, "on_each_pair's_order": {"agree": 1, "disagree": 0}, "mean_difference": 0.655, "mean_absolute_difference_as_percent_of_the_mean_size": 63.9, "mean_absolute_difference_in_changes_between_members_as_percent_of_their_mean_size": 12.0}}}, {"quantity": "the adsorption energy, in eV", "methods_and_checks": ["Plane-wave PAW DFT on slabs in the DFT code, with no zero-point terms. A learned potential proposed the structures, r²SCAN+rVV10 converged them, and any other method is a single point on those. This sort of step missed our check against measurements. Against 3 measured activation energies of hydrides' and HCl's sticking on Si(001) and Ge(001), with zero-point terms added and the lowest of our mechanisms for each, r²SCAN+rVV10 was off by 0.33 eV on average (98% of their mean size), and too low in each. On the same structures the error was 0.26 eV (77%) in HSE06-D3(BJ), 0.21 eV (62%) in rev-vdW-DF2, 0.19 eV (57%) in RPBE. An apparent activation energy of sticking is only a rough measure of the saddle's energy from the gas. RPBE has no dispersion term, so can put a state that dispersion binds, as it does a large adsorbed molecule, far too high. The methods' agreement is therefore also counted without it."], "members": [{"member": "(000-1) with bilayer steps, at an atom of a step's edge and a top atom bonded to it (bare Si and bare C)", "r²SCAN+rVV10": -1.45, "HSE06-D3(BJ)": -1.5, "rev-vdW-DF2": -1.29, "RPBE": -0.72, "ωB97M-V": -1.49}, {"member": "(0001) with bilayer steps, at an atom of a step's edge and a top atom bonded to it (bare C and bare Si)", "r²SCAN+rVV10": -1.87, "HSE06-D3(BJ)": -1.9, "rev-vdW-DF2": -1.68, "RPBE": -1.2, "ωB97M-V": -1.9}], "agreement": {"margin": 0.03, "all methods but RPBE": {"on_each_member's_sign": {"agree": 2, "disagree": 0}, "on_each_pair's_order": {"agree": 1, "disagree": 0}}, "all methods": {"on_each_member's_sign": {"agree": 2, "disagree": 0}, "on_each_pair's_order": {"agree": 1, "disagree": 0}}, "HSE06-D3(BJ) against r²SCAN+rVV10": {"on_each_member's_sign": {"agree": 2, "disagree": 0}, "on_each_pair's_order": {"agree": 1, "disagree": 0}, "mean_difference": -0.04, "mean_absolute_difference_as_percent_of_the_mean_size": 2.4, "mean_absolute_difference_in_changes_between_members_as_percent_of_their_mean_size": 4.8}, "rev-vdW-DF2 against r²SCAN+rVV10": {"on_each_member's_sign": {"agree": 2, "disagree": 0}, "on_each_pair's_order": {"agree": 1, "disagree": 0}, "mean_difference": 0.175, "mean_absolute_difference_as_percent_of_the_mean_size": 10.5, "mean_absolute_difference_in_changes_between_members_as_percent_of_their_mean_size": 7.1}, "ωB97M-V against r²SCAN+rVV10": {"on_each_member's_sign": {"agree": 2, "disagree": 0}, "on_each_pair's_order": {"agree": 1, "disagree": 0}, "mean_difference": -0.035, "mean_absolute_difference_as_percent_of_the_mean_size": 2.1, "mean_absolute_difference_in_changes_between_members_as_percent_of_their_mean_size": 2.4}, "RPBE against r²SCAN+rVV10": {"on_each_member's_sign": {"agree": 2, "disagree": 0}, "on_each_pair's_order": {"agree": 1, "disagree": 0}, "mean_difference": 0.7, "mean_absolute_difference_as_percent_of_the_mean_size": 42.2, "mean_absolute_difference_in_changes_between_members_as_percent_of_their_mean_size": 14.3}}}, {"quantity": "the reaction energy, in eV", "methods_and_checks": ["Plane-wave PAW DFT on slabs in the DFT code, with no zero-point terms. A learned potential proposed the structures, r²SCAN+rVV10 converged them, and any other method is a single point on those. This sort of step missed our check against measurements. Against 3 measured activation energies of hydrides' and HCl's sticking on Si(001) and Ge(001), with zero-point terms added and the lowest of our mechanisms for each, r²SCAN+rVV10 was off by 0.33 eV on average (98% of their mean size), and too low in each. On the same structures the error was 0.26 eV (77%) in HSE06-D3(BJ), 0.21 eV (62%) in rev-vdW-DF2, 0.19 eV (57%) in RPBE. An apparent activation energy of sticking is only a rough measure of the saddle's energy from the gas. RPBE has no dispersion term, so can put a state that dispersion binds, as it does a large adsorbed molecule, far too high. The methods' agreement is therefore also counted without it."], "members": [{"member": "(000-1) with bilayer steps, at an atom of a step's edge and a top atom bonded to it (bare Si and bare C)", "r²SCAN+rVV10": -3.32, "HSE06-D3(BJ)": -3.35, "rev-vdW-DF2": -3.1, "RPBE": -2.53, "ωB97M-V": -3.43}, {"member": "(0001) with bilayer steps, at an atom of a step's edge and a top atom bonded to it (bare C and bare Si)", "r²SCAN+rVV10": -3.56, "HSE06-D3(BJ)": -3.56, "rev-vdW-DF2": -3.33, "RPBE": -2.83, "ωB97M-V": -3.64}], "agreement": {"margin": 0.03, "all methods but RPBE": {"on_each_member's_sign": {"agree": 2, "disagree": 0}, "on_each_pair's_order": {"agree": 1, "disagree": 0}}, "all methods": {"on_each_member's_sign": {"agree": 2, "disagree": 0}, "on_each_pair's_order": {"agree": 1, "disagree": 0}}, "HSE06-D3(BJ) against r²SCAN+rVV10": {"on_each_member's_sign": {"agree": 2, "disagree": 0}, "on_each_pair's_order": {"agree": 1, "disagree": 0}, "mean_difference": -0.015, "mean_absolute_difference_as_percent_of_the_mean_size": 0.4, "mean_absolute_difference_in_changes_between_members_as_percent_of_their_mean_size": 12.5}, "rev-vdW-DF2 against r²SCAN+rVV10": {"on_each_member's_sign": {"agree": 2, "disagree": 0}, "on_each_pair's_order": {"agree": 1, "disagree": 0}, "mean_difference": 0.225, "mean_absolute_difference_as_percent_of_the_mean_size": 6.5, "mean_absolute_difference_in_changes_between_members_as_percent_of_their_mean_size": 4.2}, "ωB97M-V against r²SCAN+rVV10": {"on_each_member's_sign": {"agree": 2, "disagree": 0}, "on_each_pair's_order": {"agree": 1, "disagree": 0}, "mean_difference": -0.095, "mean_absolute_difference_as_percent_of_the_mean_size": 2.8, "mean_absolute_difference_in_changes_between_members_as_percent_of_their_mean_size": 12.5}, "RPBE against r²SCAN+rVV10": {"on_each_member's_sign": {"agree": 2, "disagree": 0}, "on_each_pair's_order": {"agree": 1, "disagree": 0}, "mean_difference": 0.76, "mean_absolute_difference_as_percent_of_the_mean_size": 22.1, "mean_absolute_difference_in_changes_between_members_as_percent_of_their_mean_size": 25.0}}}]}